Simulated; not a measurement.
{"material": "amorphous Ga₂₉Sb₁₈Se₂₉S₂₄", "nominal_atomic_percent": {"Ga": 29.0, "S": 24.0, "Sb": 18.0, "Se": 29.0}, "how_its_cells_were_made": "A learned potential (a NEP) cooled 6 melts of about 100 atoms (starting temperature 1200 K) at 0.7 K/ps, under 0.3 GPa, and another, PET-MAD, annealed them. VASP, in r²SCAN+rVV10 without spin, then relaxed each glass's atoms and volume at 0 K. The melts were cooled under a load, which was chosen to bring six trial glasses near their measured densities. So fast a quench leaves more disorder than a real glass has, and the composition may really crystallise or unmix.", "cell": "Number 2 of 6. One cell's values scatter about the glass's.", "atoms_in_the_cell": {"Ga": 30, "S": 25, "Sb": 18, "Se": 30}, "structure": {"method": "A learned potential's quench, last relaxed in r²SCAN+rVV10 by our DFT code.", "cubic_cell_side_angstrom": 13.982, "positions_angstrom": {"Ga": [[11.69, 5.47, 12.02], [12.72, 11.06, 7.23], [12.43, 12.48, 3.87], [10.19, 11.31, 12.72], [0.83, 9.36, 4.56], [3.27, 0.5, 5.67], [1.29, 1.61, 8.31], [12.34, 3.82, 8.72], [11.92, 0.01, 9.13], [3.57, 0.25, 0.63], [13.25, 7.5, 6.96], [5.15, 3.0, 13.67], [4.63, 7.78, 5.35], [5.36, 7.48, 13.85], [1.36, 12.67, 3.05], [0.99, 1.88, 2.79], [9.51, 2.4, 7.33], [9.4, 12.4, 2.12], [8.24, 13.41, 9.77], [5.72, 8.21, 8.61], [2.19, 9.37, 7.88], [2.97, 6.96, 2.03], [6.39, 11.6, 13.74], [8.51, 8.93, 1.22], [6.91, 6.23, 3.11], [8.08, 5.09, 13.72], [9.86, 2.43, 11.1], [6.1, 0.99, 7.7], [13.49, 2.21, 11.82], [3.52, 2.0, 11.04]], "S": [[12.32, 5.39, 7.07], [5.45, 13.02, 1.43], [3.21, 12.48, 4.33], [10.08, 4.08, 12.81], [7.23, 3.14, 0.4], [5.06, 5.99, 1.66], [11.64, 0.93, 11.3], [1.64, 3.81, 8.06], [2.95, 8.5, 3.8], [0.04, 10.81, 2.95], [6.3, 9.44, 0.73], [6.63, 8.1, 4.34], [2.54, 13.87, 7.67], [4.59, 2.24, 9.0], [2.82, 2.5, 4.71], [6.52, 12.93, 8.41], [7.27, 2.93, 7.45], [5.59, 0.65, 5.48], [13.16, 12.15, 9.14], [8.61, 6.59, 1.55], [0.98, 10.7, 6.45], [11.73, 8.98, 7.88], [8.58, 12.48, 13.91], [10.1, 3.73, 9.21], [1.58, 13.17, 0.81]], "Sb": [[11.31, 5.4, 3.35], [6.28, 3.96, 9.73], [10.02, 5.55, 5.94], [8.48, 8.7, 10.88], [13.33, 9.83, 13.84], [6.96, 12.51, 5.05], [1.42, 4.32, 5.69], [1.14, 4.55, 13.97], [9.44, 3.25, 2.88], [12.94, 3.27, 4.25], [4.36, 5.93, 8.74], [13.83, 7.87, 11.71], [2.24, 10.59, 0.15], [5.03, 11.28, 3.18], [2.57, 11.7, 11.49], [9.78, 8.54, 6.28], [5.47, 11.87, 11.3], [10.67, 1.67, 4.96]], "Se": [[1.36, 7.16, 7.94], [4.53, 5.55, 6.18], [2.22, 9.47, 10.27], [6.83, 6.44, 12.21], [11.43, 7.36, 10.62], [13.06, 6.34, 13.85], [7.9, 1.17, 11.34], [3.48, 2.5, 1.32], [10.04, 8.99, 13.39], [4.77, 0.56, 12.51], [2.95, 7.74, 13.66], [1.35, 1.03, 10.72], [11.12, 11.67, 5.61], [13.48, 2.55, 0.18], [8.11, 7.66, 8.25], [9.81, 13.96, 8.04], [4.52, 9.63, 6.98], [13.1, 7.77, 4.61], [11.52, 13.44, 1.95], [9.09, 10.23, 3.11], [12.93, 1.68, 7.7], [4.14, 4.19, 11.8], [8.1, 0.03, 3.36], [13.49, 4.38, 10.74], [1.28, 5.33, 2.45], [12.49, 11.94, 12.66], [0.17, 13.98, 4.65], [5.78, 9.24, 10.88], [7.48, 4.26, 4.29], [9.39, 11.25, 10.38]]}}, "density": {"method": "The volume that VASP's r²SCAN+rVV10 gave after the learned potential's quench.", "known_error": "It was about 4% under the measured density in 32 chalcogenide glasses and films.", "g_per_cm3": 4.53}, "thermal_conductivity": {"method": "Calculated by the harmonic theory of Allen and Feldman, in r²SCAN+rVV10 without spin, by our plane-wave PAW DFT code. That relaxed the cell's atoms again at its volume, to 0.003 eV/Å, and found its force constants by perturbation theory, at 420 eV and Γ. They were interpolated to 4×4×4 wavevectors, with the long-ranged forces of the Born charges. A mode's diffusivity sums its couplings to the others by the heat flux, and we gave that sum's delta function a Gaussian's standard deviation of 0.46 meV, which is four spacings of the lower half of the modes. The modes have Bose–Einstein statistics, and the structure is frozen at every temperature. Anharmonicity, the long free paths of sound waves, any electrons' heat and a film's interfaces are left out.", "known_error": "It usually reads low, and it failed its check on changes. For about 35 chalcogenide glasses and films at room temperature, it gave a median of about 0.75 of the measured value, and 0.6 to 1.15 for eight in ten. Most bulk selenides read about 0.7, as did Ge₂Sb₂Te₅, the best-measured film, while one laboratory's films and two Te-rich glasses mostly read high. It followed the changes among bulk Ge–Ga–Se glasses, but among like tellurides it did worse than assuming none. Other temperatures are unchecked, and many such glasses soften or crystallise below 600 K.", "at_300_k_w_per_m_k": 0.2, "along_x_y_and_z_at_300_k_w_per_m_k": [0.212, 0.19, 0.197], "by_temperature_w_per_m_k": {"100 K": 0.171, "150 K": 0.186, "200 K": 0.194, "250 K": 0.197, "300 K": 0.2, "400 K": 0.202, "500 K": 0.203, "600 K": 0.204}}, "dielectric_response": {"method": "Perturbation theory in r²SCAN+rVV10 by our DFT code, on one shifted k-point, with the ions' part from the harmonic modes at Γ. One soft mode can dominate that part in a cell.", "known_error": "These weren't checked against measurements, and defect levels in a quenched cell's gap can inflate them. In 99 chalcogenide cells the electronic constant was a median 6% above that of a method in VASP, and the static one 9%. In this cell, the program warned that the k-points may be too few for this response.", "electronic_dielectric_constant": 8.63, "static_dielectric_constant": 16.5, "mean_born_charges_e": {"Ga": 2.62, "S": -2.11, "Sb": 1.7, "Se": -1.89}}, "run_times": ["r²SCAN+rVV10 relaxation, perturbation theory with a field and Allen–Feldman sums in our DFT code (103 atoms): 2,889 s on 16 vCPUs (AMD EPYC)."]}